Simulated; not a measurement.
{"formula": "Cd4TeSe2S", "space_group": "I-42m", "property": "doping limits", "method": {"name": "r²SCAN+rVV10 supercells of the charged native defects, at one k-point, corrected for their size, and set against HSE06's band edges", "program": "VASP 6.6.1, with our DFT code for the band edges and the permittivity, and pydefect 0.10.1 for the correction", "known_error": "Where two crystals' limits differed by 0.75 eV or more, the one with the lower value had reached the higher measured carrier density in 26 of 26 p-type pairs, mostly against three oxides, and 36 of 47 n-type ones, and in wide gaps the limits can be too hopeful by 0.7 eV or more."}, "notes": ["A limit is the Fermi level at which the first of these native defects costs nothing, and says nothing of whether a dopant dissolves or is shallow.", "The remaining notes are on the crystal's structure and ground state.", "Without spin–orbit coupling, a narrow gap in r²SCAN+rVV10 of a compound of Sb, Te, Hg or Tl can be too wide as well as too narrow.", "With spin–orbit coupling a gap in r²SCAN+rVV10 is usually too narrow, so it needn't be nearer the real one than the gap without."], "caution": "Some of these results are doubtful; see the notes after them.", "values": {"host_band_gap_eV": 1.56, "p_type_limit_above_valence_band_eV": -0.08, "n_type_limit_below_conduction_band_eV": -0.78, "growth_for_these_limits": "the best for each doping"}, "structure": {"cell": {"a": 6.148, "c": 12.239}, "sites": [["Cd", "8i", 0.2318, 0.2318, 0.6266], ["Te", "2a", 0, 0, 0], ["Se", "4d", 0, 0.5, 0.25], ["S", "2b", 0, 0, 0.5]], "relaxed_in": "r²SCAN+rVV10", "starting_structure": "a calculated one from the Alexandria database"}, "ground_state": {"method": "r²SCAN+rVV10", "program": "our DFT code", "energy_above_hull_meV_per_atom": 11, "magnetic_order": "none"}, "notes_on_the_results": {"notes": ["The limits are from vacancies of Cd, Te, Se and S; interstitial Cd, Te, Se and S; the antisites S on Cd, Se on Cd, Te on Cd, Cd on S, Cd on Se and Cd on Te. Net charges are in brackets, with any spin. With its electrons paired, each is taken at its usual charges, or, if it has none, at growing charges of both signs, up to one that is too great for it, and beyond 4 only as far as its ions' full charges lead. Unpaired electrons are tried where one of those states has a level for them. A listed state needn't be the defect's stable one anywhere in the gap, and at a high charge may include carriers that the host traps beside it. The supercell has 48 atoms, and its images lie 11.5 Å apart. There, at one mean-value k-point, away from Γ, VASP relaxed 66 defect structures with PBEsol, and then, with r²SCAN+rVV10, each defect's best at each charge that it held. A relaxation stops, often at its first step in the second functional, once it is predicted to gain under 4 meV more in the first or 8 meV in the second, and that gain is counted. One that runs out of steps may have up to 50 meV left. The size correction (after Kumagai and Oba) uses a static permittivity of 10.0.", "Aligned by the mean electrostatic potential, HSE06's valence-band top lies 0.26 eV below r²SCAN+rVV10's, and its conduction-band bottom 0.23 eV above r²SCAN+rVV10's, whose gap is 1.07 eV with the supercell's settings. These values leave out spin–orbit coupling, which narrows the ground state's gap by 0.12 eV. The chemical potentials are bounded by the crystal's competing phases, calculated in our DFT code with r²SCAN+rVV10 at 0 K. Any lower form of its own formula is ignored. These energies put the crystal 11 meV per atom above its competing phases of other formulas, which is within the functional's error, so it is taken as level with them, which narrows the chemical potentials' range or fixes them.", "p-type limit: −0.08 eV, counted from the valence-band top into the gap, and so inside the band. Only with the Fermi level there would interstitial Cd (2+) cost nothing. By HSE06's edges that is too near the edge to tell whether p-type doping is hindered. This is with chemical potentials, counted from the elements at 0 K, of −1.03 eV for Cd, 0.00 eV for Te, −0.42 eV for Se and −0.54 eV for S, in equilibrium with elemental Te, solid CdS from the Materials Project, solid CdSe from the Materials Project and solid CdTe from the Materials Project.", "In that growth, with the Fermi level at the valence-band top, the formation energies, in the order in which the donors would pin it, are 0.16 eV for interstitial Cd (2+), 0.76 eV for the Se vacancy (2+), 0.77 eV for Te on Cd (2+), 0.77 eV for the S vacancy (2+), 0.80 eV for the Te vacancy (2+), 2.22 eV for Cd on Se (4+), 2.38 eV for Cd on S (4+), 2.55 eV for Cd on Te (4+), 2.13 eV for Cd on S (3+, spin 1/2), 2.17 eV for Cd on Se (3+, spin 1/2), 2.33 eV for Cd on Te (3+, spin 1/2), 1.74 eV for Se on Cd (2+), 1.82 eV for Cd on S (2+), 1.92 eV for Cd on Se (2+), 2.02 eV for Cd on Te (2+), 1.04 eV for Te on Cd (+, spin 1/2), 2.63 eV for S on Cd (2+), 1.82 eV for Se on Cd (+, spin 1/2), 2.35 eV for S on Cd (+, spin 1/2), 2.69 eV for Cd on S (+, spin 1/2) and 3.12 eV for Cd on Se (+, spin 1/2). Where a defect costs more at a greater charge, by these energies it never takes that charge with the Fermi level in the gap. Interstitial Cd (2+) has 1 S at 2.60 Å, 2 Se at 2.67 Å, 1 Te at 2.79 Å and 2 Cd at 3.17 Å.", "n-type limit: −0.78 eV, counted from the conduction-band bottom into the gap, and so inside the band. Only with the Fermi level there would the Cd vacancy (2−) cost nothing. This is with chemical potentials, counted from the elements at 0 K, of 0.00 eV for Cd, −1.03 eV for Te, −1.45 eV for Se and −1.57 eV for S, in equilibrium with elemental Cd, solid CdS from the Materials Project, solid CdSe from the Materials Project and solid CdTe from the Materials Project.", "In that growth, with the Fermi level at the conduction-band bottom, the formation energies, in the order in which the acceptors would pin it, are 1.55 eV for the Cd vacancy (2−), 1.66 eV for the S vacancy (2−), 2.18 eV for the Se vacancy (2−), 2.22 eV for the Te vacancy (2−), 1.33 eV for the S vacancy (−, spin 1/2), 3.18 eV for Cd on Te (2−), 4.93 eV for Cd on Se (3−, spin 1/2), 6.67 eV for Cd on Te (4−), 6.68 eV for Cd on Se (4−), 3.38 eV for Cd on Se (2−), 3.68 eV for interstitial S (2−), 1.85 eV for the Se vacancy (−, spin 1/2), 1.97 eV for the Te vacancy (−, spin 1/2), 4.19 eV for interstitial Se (2−), 2.30 eV for the Cd vacancy (−, spin 1/2), 2.57 eV for Cd on Se (−, spin 1/2), 2.62 eV for Cd on Te (−, spin 1/2), 5.49 eV for interstitial Te (2−), 3.55 eV for interstitial S (−, spin 1/2), 3.85 eV for interstitial Se (−, spin 1/2) and 4.09 eV for interstitial Te (−, spin 1/2). Where a defect costs more at a greater charge, by these energies it never takes that charge with the Fermi level in the gap. Around the Cd vacancy (2−), its nearest S (at first 2.54 Å away) moves about 0.15 Å inwards, its 2 nearest Se (at first 2.65 Å away) move about 0.2 Å inwards, and its nearest Te (at first 2.80 Å away) moves about 0.4 Å inwards.", "S on Cd (4+), S on Cd (3+), Se on Cd (4+), Se on Cd (3+), Te on Cd (4+) and Te on Cd (3+) are left out, since each doesn't hold that charge here, and takes electrons from the valence band or from distant atoms. Cd on S (2−), Cd on S (−) and Cd on Te (3−) are left out, since each doesn't hold that charge here, and gives electrons to the conduction band or to distant atoms. Whether a defect holds a charge was tested only in PBEsol or r²SCAN, so a state that is left out might be held with the Fermi level between r²SCAN's band edge and HSE06's. Both limits lie beyond r²SCAN's own band edges, so such a state could pin the Fermi level sooner. A hole or an electron in a wide orbital that is made of a band's own states is taken to move with that band's edge from r²SCAN to HSE06. The formation energies above include that change, which is 0.46 eV for Cd on Se (4−), 0.23 eV for Cd on Se (3−, spin 1/2) and 0.46 eV for Cd on Te (4−). Far inside a band, a charge state that wasn't calculated can form first. So may one that the defect doesn't hold at the band's edge. Such a limit can therefore be too hopeful, by up to about 1 eV."]}, "run_times": {"this_property": ["Our DFT code, r²SCAN single point, 2 runs (8 atoms): 5 s (36 k-points) and 15 s (200 k-points) on 4 vCPUs (AMD EPYC).", "Our DFT code, r²SCAN single point with band energies, 2 runs (8 atoms, 36 k-points): 4 s (bands at 3 k-points) and 19 s (bands at 49 k-points) on 4 vCPUs.", "Our DFT code, HSE06 single point (8 atoms, 75 k-points): 49 s on 16 vCPUs (AMD EPYC).", "Our DFT code, r²SCAN single point with band energies (8 atoms, 75 k-points, bands at 4 k-points): 10 s on 4 vCPUs (AMD EPYC).", "Our DFT code, r²SCAN DFPT Γ-point phonons, permittivity and Born charges with their ground state (8 atoms, 5×5×5 k-mesh, 7×7×7 k-mesh for the density and further k-points of its own for the field's response): 66 s on 16 vCPUs (AMD EPYC).", "pydefect, finite-size charge corrections, 108 runs: 2 to 3 s each on 4 vCPUs, summing to 3.9 min.", "Its runs, timed or not, include those on the perfect crystal, and any on an element, but not those behind its hull of competing phases."]}}